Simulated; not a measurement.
{"molecule": "BH2(AsH3)", "what": "The cross section and rate for the ionisation of (arsine)dihydridoboron by electrons, with its polarisability, in the gas", "formula": "H5AsB", "ligands": {"AsH3": "arsine"}, "about": "Each species is calculated as one molecule in vacuum, in its lowest form found. Molecules are chosen to fill series, and some have never been made.", "series": ["The ions of MH2(AsH3), in the gas", "The ions of B(AsH3)X2, in the gas", "The ions of BH2L (L neutral), in the gas", "The ions of BHₙ(AsH3), in the gas"], "method": {"structure": "The lowest form found of the neutral, a doublet, from starts that the learned potential OrbMol-v2 proposed. It was relaxed in ωB97X-D3(BJ), in PySCF.", "cross_section": "The binary-encounter-Bethe (BEB) model of Kim and Rudd (Phys. Rev. A 50, 3954), a formula with no fitted constant, on the binding and kinetic energies of Hartree–Fock orbitals from PySCF 2.15.1. Those are in def2-TZVP. The level with the largest share (99%) of the orbital that ωB97X-D3(BJ)'s ion lacks is moved to ωB97M-V's vertical ionisation energy, as is any that lies above that, and the others keep Hartree–Fock's energies, which are often too deep. The rates depend strongly on those levels, so they're rougher than the peak. It's the total over all the ions that a collision gives, but leaves out excitation followed by autoionisation. Orbitals of like energies are listed together. Atoms beyond Ne have that basis uncontracted, and SBKJC core potentials, after Huo and Kim (Chem. Phys. Lett. 319, 576). Ionisation from those cores is left out.", "on_G₀W₀'s_levels": "The same sum, on ωB97X-D3(BJ)'s orbitals in that basis, with their binding energies from PySCF's G₀W₀ (density-fitted, by analytic continuation), and with no level moved. Each estimates a band of the photoelectron spectrum, without spin–orbit coupling, though beyond about 20 eV a real band often breaks up into satellites. Levels that DFT puts deeper than 40 eV only keep DFT's energies, and are marked so. A level's make-up is Löwdin's, in the free atoms' orbitals. Each spin has levels of its own, which only roughly stand for the ion's multiplets.", "dipole_and_polarisability": "ωB97M-V without its VV10 term, in PySCF, with all electrons in x2c-TZVPPall and diffuse functions. The polarisability is the electronic part alone, from the dipole in small static fields."}, "checks_against_measurements": ["On 13 measured peak cross sections of main-group molecules (etchants, CO2 and halides of Si, Ga, Ge and Sn), BEB on Hartree–Fock's levels is off by a mean of 1.54 Å² (20.6%), and it misses the limits that were set beforehand (20% in values, 50% in their differences, and 85% of those with the right sign). Its mean signed error is -9.8%, and its largest is 3.71 Å². Its differences between related molecules are 38% off, and 10 of the 11 that are clearly not zero have the right sign. On those 13, BEB on G₀W₀'s levels is off by 22.7%, and misses the limits too. On 7 more (alcohols, oxides of nitrogen and C2H2), which are too few to judge, the two are off by 12.5% and 20.6%, or 16.1% and 19.5% with a rough value for SiMe4.", "The rates, and the cross sections away from the peak, aren't checked.", "On 240 measured photoelectron bands up to 20 eV, of 50 small closed-shell molecules with no metal (matched in order), G₀W₀ is off by a mean of 0.24 eV (1.6%) and at most 1.0 eV, which passes the limit of 3% that was set beforehand. On 58 measured first bands of closed shells, many with heavy atoms, G₀W₀ is off by a mean of 0.15 eV (1.3%) and at most 0.5 eV, which passes the limit of 3% that was set beforehand. Radicals' aren't checked.", "On 16 measured polarisabilities (of hydrides, halides, three metallocenes and OsO4), ωB97M-V is off by a mean of 0.31 Å³ (3.6%), which passes the limit of 6% that was set beforehand, as do its trends. It had no case like this one, so this counts as unchecked."], "vertical_ionisation_energy_eV": {"ωB97M-V": 6.63, "PBE0-D3(BJ)": 6.84, "r²SCAN-D4": 6.96, "B2GP-PLYP-D3(BJ)": 6.62, "CCSD(T)": 6.68}, "Hartree–Fock_orbitals_[binding_eV,kinetic_eV,electrons]": [[7.0, 16.5, 1, "moved to the ionisation energy"], [12.1, 18.1, 1], [12.4, 18.3, 1], [12.7, 19.2, 2], [14.4, 14.8, 1], [15.2, 14.8, 3], [17.3, 20.9, 1], [18.5, 21.2, 1], [24.6, 10.5, 2], [205.8, 296.7, 2]], "BEB_cross_section_Å²": {"8 eV": 0.363, "10 eV": 0.852, "12 eV": 1.23, "15 eV": 2.17, "20 eV": 4.14, "30 eV": 6.65, "50 eV": 8.19, "70 eV": 8.18, "100 eV": 7.57, "200 eV": 5.57, "500 eV": 3.08, "1000 eV": 1.83}, "its_peak": {"eV": 58, "Å²": 8.27}, "BEB_rate_coefficient_for_Maxwellian_electrons_m³_per_s": {"kT = 2 eV": {"value": 9.3e-16, "with_the_methods'_highest_and_lowest_ionisation_energies": [7.4e-16, 9.4e-16]}, "kT = 3 eV": {"value": 4.2e-15, "with_the_methods'_highest_and_lowest_ionisation_energies": [3.6e-15, 4.2e-15]}, "kT = 5 eV": {"value": 1.8e-14, "with_the_methods'_highest_and_lowest_ionisation_energies": [1.7e-14, 1.8e-14]}, "kT = 10 eV": {"value": 7.2e-14, "with_the_methods'_highest_and_lowest_ionisation_energies": [6.9e-14, 7.2e-14]}}, "on_G₀W₀'s_levels": {"G₀W₀_levels_[binding_eV,kinetic_eV,electrons,make-up]": [[6.8, 17.3, 1, "75% B 2p"], [11.8, 18.5, 1, "32% As 4p, 31% H 1s"], [12.1, 19.2, 3, "45% H 1s, 37% B 2p"], [13.9, 14.8, 1, "50% H 1s, 47% As 4p"], [14.3, 14.9, 1, "49% H 1s, 45% As 4p"], [14.6, 14.9, 2, "48% H 1s, 44% As 4p"], [16.1, 21.6, 1, "37% H 1s, 36% B 2s"], [16.7, 21.8, 1, "38% B 2s, 35% H 1s"], [22.1, 10.5, 2, "57% As 4s, 29% H 1s"], [185.5, 296.3, 2, "99% B 1s", "DFT's"]], "BEB_cross_section_Å²": {"8 eV": 0.306, "10 eV": 0.77, "12 eV": 1.15, "15 eV": 2.29, "20 eV": 4.48, "30 eV": 7.18, "50 eV": 8.76, "70 eV": 8.71, "100 eV": 8.03, "200 eV": 5.88, "500 eV": 3.25, "1000 eV": 1.92}, "its_peak": {"eV": 58, "Å²": 8.83}, "BEB_rate_coefficient_for_Maxwellian_electrons_m³_per_s": {"kT = 2 eV": 8.6e-16, "kT = 3 eV": 4.2e-15, "kT = 5 eV": 1.9e-14, "kT = 10 eV": 7.7e-14}, "agreement": "Its first level, at 6.76 eV, is 2% above ωB97M-V's vertical ionisation energy. Its peak is 7% above that on Hartree–Fock's levels, and its rate at kT = 3 eV is 1% below theirs."}, "in_ωB97M-V": {"dipole_moment_D": 3.38, "mean_polarisability_Å³": 8.68}, "atoms_in_ωB97X-D3(BJ)_Å": "B 0.000 0.000 0.000; H 0.681 -0.968 -0.127; H -0.742 0.496 -0.788; As -0.214 0.626 1.848; H -0.567 2.076 2.009; H 0.996 0.500 2.727; H -1.236 0.055 2.827", "run_times": ["ωB97X-D3(BJ) relaxations of a neutral species, with its vibrations, and its single points in four functionals and with spin–orbit coupling, and its ions at that structure, its Hartree–Fock orbitals and its dipole in small fields, in PySCF (7 atoms): 270 s on 4 vCPUs (AMD EPYC).", "ωB97X-D3(BJ) single points of a neutral and its cation, with the neutral's Hartree–Fock orbitals and G0W0 levels, in PySCF (7 atoms): 23 s on 4 vCPUs (AMD EPYC)."]}